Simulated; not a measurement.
{"step": "Al(CH2CHCH2)I* → AlI* + CH2CHCH2*", "face": "RhAl(110)", "about": "Part of a network of reactions for the thermal atomic layer deposition of RhAl on itself. The slab was cut from the crystal at rev-vdW-DF2's lattice (a = 2.990 Å), and is 6.4 Å thick, with its lowest 50% of atoms held and Al and Rh outermost. In rev-vdW-DF2 it had the lowest surface energy of 8 endings of 5 low-index faces that aren't polar, each in its smallest cell, at chemical potentials midway between those of the film's equilibria with its two neighbouring solids. In rev-vdW-DF2's tests of this slab with Cl, CO and an adatom, a finer k-mesh than the energies' moved an energy of adsorption by up to 0.04 eV (2.3%), a wider cell (where the site was the same) by 0.009 eV (0.5%), and more held layers by 0.06 eV (3.7%), where the percentages are of those energies' mean size.", "method": "Plane-wave PAW DFT in our DFT code. rev-vdW-DF2 made the structures and vibrations, from starts that learned potentials proposed, and r²SCAN+rVV10, optB88-vdW and RPBE are single points on those structures. optB88-vdW is close kin to rev-vdW-DF2, so their agreement shows little, and RPBE has no dispersion, so it binds large fragments too weakly. A star marks what is adsorbed. Each fragment is alone in its cell on a clean face, where a film that grows is crowded and rough. Energies are electronic, with no zero-point energy unless they say so. The slab is Al32Rh32, with its lowest 32 atoms held, in a cell of 1.01 nm² by 25 Å, with a dipole correction. Its k-mesh is 2×2 shifted for structures and 3×3 for energies, which are extrapolated from a Gaussian smearing of 0.2 eV. Each energy had a search for lower electronic states. rev-vdW-DF2's also tested for a magnet, and the other methods have spin only where it found one. Wavenumbers are with the slab held still, so by the reduced mass the stretch of a bond to one of its atoms is too low, by up to about half where that atom is much the lighter. Reactants and products are each at their lowest found, and apart, from runs that aren't among those timed here. Atoms count as bonded within 1.22 times the sum of their covalent radii plus 0.1 Å, and hollows of different stacking aren't told apart.", "search": "The learned potential PET-MAD began 32 scans, and refined the lowest, which it also tried at 24 other places. Another learned potential climbed from 32 copies of the lowest tops. DFT tried 2 of the lowest paths, and a lower one may exist. Moves between sites and conformers are taken to be faster than the step. One calculator jumped between all these structures, which is the likely cause of any warning on its trajectory's energy.", "known_errors": ["Against 15 barriers of small molecules on Ru, Rh, Ir and NiAl, derived from measurements (three are those of functionals that match molecular beams, one of them RPBE), the mean absolute error was 0.41 eV (46% of the mean size) in rev-vdW-DF2, 0.50 (55%) in r²SCAN+rVV10, 0.35 (39%) in optB88-vdW and 0.16 (18%) in RPBE. On average rev-vdW-DF2 put the 7 from the gas 0.56 eV (77%) too low, the 5 splittings on the surface 0.29 eV (31%) too low and the 3 recombinations 0.28 eV (22%) too high. In rev-vdW-DF2, 29 differences between them of over 0.2 eV (0.87 on average) were 58% off, and 86% had the right sign. So rev-vdW-DF2 missed our pass mark (0.2 eV and 25%, with differences under 50% off and 85% right in sign). RPBE met it. Trends between faces are barely tested. No measured case had a halogen, a precursor or a large ligand, or was on Mo or a silicide.", "In all 26 whole reactions that were checked against tabulated enthalpies (of metal halides, carbonyls and RuO₄), all four methods put the way from the gaseous precursor to the film too far uphill, by a mean 1.6 to 1.9 eV a molecule (47% to 57% of the mean size). Their spread doesn't show this error, and how it's shared among the steps is unknown.", "A random 162 steps were searched again on PET-MAD alone, about three times as hard and from another seed. In rev-vdW-DF2 its top was over 0.1 eV lower (about 14% of a typical barrier) in 24, and that much higher in 11. Only 10 of the lower ones were converged saddles that lead to the products, and those were at most 0.5 eV lower.", "As a test of the program alone, VASP made r²SCAN+rVV10 single points on the same structures for 1099 steps of smaller fragments without spin. Its barriers differed from our DFT code's by a mean 0.004 eV (0.6% of their mean size), and by at most 0.03."], "outcome": "The top is a saddle that was converged on DFT's forces, with a negative curvature along its mode. DFT relaxations from its two sides gave the structures before and after it. Those could stop at 0.05 eV/Å, so either may be a shelf and no true minimum.", "top_above_the_reactants_eV": {"rev-vdW-DF2": 0.33, "r²SCAN+rVV10": 0.34, "optB88-vdW": 0.32, "RPBE": 0.19, "range": "0.15 eV, 51% of their mean size (0.02 eV without RPBE)"}, "reaction_energy_eV": {"rev-vdW-DF2": -0.27, "r²SCAN+rVV10": -0.26, "optB88-vdW": -0.25, "RPBE": -0.5, "range": "0.25 eV, 78% of their mean size (0.02 eV without RPBE)", "signs": "agree"}, "rates": {"about": "By transition-state theory, at kT/h over the highest in free energy of the top and the two sides, with no tunnelling, diffusion or count of equivalent paths. Where two fragments meet, a constant is per site, and is to be multiplied by both coverages. The adsorbate's atoms vibrate harmonically on a rigid slab, with imaginary modes and those under 50 cm⁻¹ raised to that, which understates the entropy of what is loosely bound.", "°C": [200, 300, 400], "forward": {"rev-vdW-DF2_zero_point_change_to_the_top_eV": -0.03, "rev-vdW-DF2_prefactor_over_the_top_at_300_°C_per_s": "3.2e+12", "log10_rate_constant_per_s": {"rev-vdW-DF2": [9.2, 9.8, 10.2], "r²SCAN+rVV10": [9.1, 9.7, 10.1], "optB88-vdW": [9.3, 9.9, 10.3], "RPBE": [10.8, 11.1, 11.3], "range": [1.7, 1.4, 1.2], "range_without_RPBE": [0.2, 0.2, 0.2]}}, "backward": {"rev-vdW-DF2_zero_point_change_to_the_top_eV": -0.03, "rev-vdW-DF2_prefactor_over_the_top_at_300_°C_per_s": "2.0e+12", "log10_rate_constant_per_s": {"rev-vdW-DF2": [6.3, 7.3, 8.1], "r²SCAN+rVV10": [6.3, 7.3, 8.1], "optB88-vdW": [6.6, 7.6, 8.3], "RPBE": [5.3, 6.5, 7.4], "range": [1.3, 1.1, 0.9], "range_without_RPBE": [0.3, 0.3, 0.2]}}}, "in_rev-vdW-DF2": {"apart": {"Al(CH2CHCH2)I*": "Al to 1 Al and 2 Rh; C to 1 Rh (×2); I to 1 Rh", "AlI*": "Al to 2 Al and 2 Rh", "CH2CHCH2*": "C to 1 Rh (×3)"}, "along_the_path": {"before": {"eV_against_the_top_on_the_structures_mesh": -0.22, "parting_Al1–C7_Å": 2.06, "bonded": "Al to 2 Al and 2 Rh; C to 1 Rh (×2)"}, "top": {"eV_against_the_top_on_the_structures_mesh": 0.0, "parting_Al1–C7_Å": 2.86, "bonded": "Al to 2 Al and 2 Rh; C to 1 Rh (×2); C to 1 Al"}, "after": {"eV_against_the_top_on_the_structures_mesh": -0.59, "parting_Al1–C7_Å": 4.5, "bonded": "Al to 2 Al and 2 Rh; C to 1 Rh (×3)"}}, "at_the_top": {"bonds_to_the_slab_Å": {"Al1–Rh(s)": [2.44, 2.45], "Al1–Al(s)": [2.73, 2.88], "C2–Rh(s)": [2.24], "C5–Rh(s)": [2.28], "C7–Al(s)": [2.13]}, "own_bonds_Å": {"C2–C5": 1.41, "C5–C7": 1.48, "Al1–I10": 2.51}, "bader_charge_e": 0.24, "bader_charges_e": {"Al1": 1.65, "C2": -0.14, "C5": -0.09, "C7": -0.56, "I10": -0.7}, "work_function_eV": {"clean": 5.05, "with_it": 4.89}, "d_band_centre_of_the_bonded_atoms_when_clean_eV": -1.61, "largest_move_of_a_slab_atom_Å": 0.16, "wavenumbers_cm-1": "90i 21 32 97 100 147 161 171 273 333 416 431 469 559 754 890 918 931 961 1009 1153 1192 1331 1388 1448 2880 2926 2988 2992 3072", "structure_Å": "Al1 0.00 0.00 1.80; C2 4.92 -1.49 2.11; H3 4.98 -2.55 2.40; H4 5.78 -0.90 2.43; C5 3.66 -0.87 2.07; H6 3.63 0.20 2.33; C7 2.36 -1.58 2.15; H8 1.76 -1.24 3.01; H9 2.49 -2.67 2.26; I10 -0.48 0.35 4.24; Al(s) -1.77 1.29 -0.07; Al(s) 1.75 -1.26 0.13; Rh(s) 0.85 1.22 -0.14; Rh(s) -0.87 -1.18 -0.14; Rh(s) 4.41 -1.19 -0.05"}}, "run_times": ["a search for a fragment's poses with the learned potential PET-MAD (74 atoms): 1,042 s on 16 vCPUs (Intel Xeon).", "a search for a step's saddles with the learned potential PET-MAD (74 atoms): 1,008 s on 16 vCPUs (AMD EPYC).", "rev-vdW-DF2 search for a saddle and its ends in our DFT code, with the learned potential PET-MAD choosing the steps (74 atoms): 403 s on 16 vCPUs (AMD EPYC).", "rev-vdW-DF2 relaxation of a slab in our DFT code (64 atoms): 21 s on 16 vCPUs (AMD EPYC).", "rev-vdW-DF2 single point on a slab in our DFT code, with a search for lower electronic states, 3 runs (64 to 74 atoms): 12 to 201 s each on 16 vCPUs (AMD EPYC).", "r²SCAN+rVV10 single point on a slab in our DFT code, with a search for lower electronic states, 2 runs (64 to 74 atoms): 72 to 91 s each on 16 vCPUs (AMD EPYC).", "optB88-vdW single point on a slab in our DFT code, with a search for lower electronic states, 2 runs (64 to 74 atoms): 21 to 41 s each on 16 vCPUs (AMD EPYC).", "RPBE single point on a slab in our DFT code, with a search for lower electronic states, 2 runs (64 to 74 atoms): 18 to 25 s each on 16 vCPUs (AMD EPYC).", "searches for saddles and their ends with a learned potential, and not DFT (74 atoms): 29 s on one shared H100.", "rev-vdW-DF2 force constants of an adsorbate by finite differences in our DFT code, 2 runs (74 atoms): 737 to 971 s each on 16 vCPUs (Intel Xeon)."]}